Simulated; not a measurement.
{"formula": "VRhB3", "space_group": "Cmcm", "property": "relaxed structure and formation energy", "method": {"name": "r²SCAN", "program": "dft", "known_error": "On alloys and other crystals with few anions or none in our tests, it missed measured formation enthalpies by 0.05 eV per atom and volumes by 1.5% on average. Its competing phases and elements may have used any of our builds. Put on one zero, their energies agreed within 0.13 meV per atom in nine of ten, but about one magnetic run in fifty ended in another state."}, "notes": ["A learned potential took the relaxation's first steps, and DFT finished it. No distortion of lower symmetry was looked for, except any that an order of spins or orbitals brings, so the crystal may be unstable against one.", "The hull is built from a list of measured and predicted phases of these elements, in the same method. Most of those were relaxed by a learned potential and then loosely by DFT, which in a few left the potential's cell as it was.", "In our tests the cohesive energies of 22 transition metals missed by 0.4 eV per atom on average, and a compound carries its elements' errors in proportion.", "The states at the Fermi level are averaged over about 0.1 eV.", "A label such as B1 counts that element's sites, in the structure's order.", "The formation energy is relative to bcc V, fcc Rh and α-rhombohedral B.", "Our list of phases has no other structure of this formula, so none was compared."], "values": {"formation_energy_eV_per_atom": -0.591, "energy_above_hull_meV_per_atom": 48, "cohesive_energy_eV_per_atom": 6.33, "band_gap_eV": 0.0, "states_at_fermi_level_per_eV_per_atom": 0.3, "unenhanced_sommerfeld_coefficient_mJ_per_K2_per_mol_of_atoms": 0.71, "density_g_per_cm3": 7.19, "volume_Å3_per_atom": 8.6, "magnetic_order": "none", "dimensions_of_bonding": 3, "is_polar": false, "nearest_neighbours_Å": {"B–B": 1.72, "Rh–B": 2.15, "V–B": 2.31}, "neighbours": {"V": "12 B at 2.31 to 2.42 Å, 2 Rh at 2.79 Å and 6 V (2 at 2.98, 2 at 3.05 and 2 at 3.13 Å)", "Rh": "7 B (2 at 2.15, 4 at 2.24 and 1 at 2.28 Å), 2 V at 2.79 Å and 8 Rh (4 at 2.82, 2 at 3.05 and 2 at 3.13 Å)", "B1": "3 B (1 at 1.72 and 2 at 1.81 Å), 2 Rh at 2.15 Å and 4 V at 2.35 Å", "B2": "3 B (1 at 1.72 and 2 at 1.74 Å) and 6 V (2 at 2.31 and 4 at 2.34 Å)", "B3": "2 B at 1.81 Å (115° apart), 5 Rh (4 at 2.24 and 1 at 2.28 Å) and 2 V at 2.42 Å"}, "lowest_mixture_of_other_formulas": [{"formula": "VB2", "space_group": "P6/mmm", "share_of_atoms": 0.6, "formation_energy_eV_per_atom": -0.774, "structure_is_from": "the Materials Project"}, {"formula": "RhB", "space_group": "P6_3/mmc", "share_of_atoms": 0.4, "formation_energy_eV_per_atom": -0.435, "structure_is_from": "the Materials Project"}], "energy_above_that_mixture_meV_per_atom": 48}, "structure": {"cell": {"a": 3.128, "b": 18.052, "c": 3.046}, "sites": [["V", "4c", 0, 0.0709, 0.25], ["Rh", "4c", 0, 0.7993, 0.25], ["B", "4c", 0, 0.3811, 0.25], ["B", "4c", 0, 0.4764, 0.25], ["B", "4c", 0, 0.6729, 0.25]], "relaxed_in": "r²SCAN", "before_relaxation": {"source": "a calculated one from the Open Quantum Materials Database", "space_group": "Cmcm", "cell": {"a": 3.14, "b": 18.155, "c": 3.054}, "sites": [["V", "4c", 0, 0.0704, 0.25], ["Rh", "4c", 0, 0.7996, 0.25], ["B", "4c", 0, 0.3816, 0.25], ["B", "4c", 0, 0.4766, 0.25], ["B", "4c", 0, 0.672, 0.25]]}}, "notes_on_the_results": {"notes": ["The relaxed crystal is itself among the listed phases, one built by analogy with a form of VCoB₃.", "No lower state came from starting with parallel or opposed spins. The first, coarse run had moments, which died in the relaxation."]}, "run_times": {"relaxation_and_ground_state": ["The learned potential PET-OMat, first guess at the structure, which DFT may not use (10 atoms): 13 s on 4 vCPUs (AMD EPYC).", "r²SCAN single point, 9 runs (10 atoms): from 9 s (384 k-points, light settings) to 25 s (384 k-points, spin-polarised, light settings) on 4 vCPUs (AMD EPYC), summing to 2.3 min.", "r²SCAN single point, 4 runs (20 atoms, spin-polarised, light settings): from 10 s (196 k-points) to 14 s (240 k-points) on 16 vCPUs (AMD EPYC), summing to 48 s.", "r²SCAN relaxation, 2 runs (10 atoms, 480 k-points, spin-polarised, 6 steps): 14 to 16 s each on 16 vCPUs (AMD EPYC).", "r²SCAN single point with band energies (10 atoms, 640 k-points, bands at 434 k-points): 10 s on 16 vCPUs (AMD EPYC).", "Together these used 33 vCPU-minutes."]}}